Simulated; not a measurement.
{"formula": "Ac3OsBr3", "space_group": "P2_1/m", "property": "electric field gradients and quadrupole couplings", "method": {"name": "r²SCAN+rVV10", "program": "dft", "known_error": "These runs use's own PAW data, which differ from the ground state's."}, "notes": ["The gradients are for atoms at rest. Vzz is the tensor's principal value of largest size. A coupling is the size of eQVzz/h, for the isotope's tabulated quadrupole moment Q (Stone, IAEA, INDC(NDS)-0833, 2021). A site's number counts its element's sites in the structure's order.", "Spin–orbit coupling is left out, which can move the gradients at and beside Os. In our tests it moved some heavy elements' by next to nothing, and Bi's in Bi₂Se₃ by over half."], "caution": "Some of these results are doubtful; see the notes after them.", "values": {"sites": {"Ac1": {"Vzz_1e21_V_per_m2": 3.34, "asymmetry": 0.87}, "Ac2": {"Vzz_1e21_V_per_m2": 12.3, "asymmetry": 0.36}, "Ac3": {"Vzz_1e21_V_per_m2": 6.71, "asymmetry": 0.49}, "Os": {"Vzz_1e21_V_per_m2": 14.7, "asymmetry": 0.74, "Vzz_axis": "towards a neighbouring Ac", "isotope": "189Os", "quadrupole_coupling_size_MHz": 305, "highest_NQR_line_MHz": 166}, "Br1": {"Vzz_1e21_V_per_m2": 3.56, "asymmetry": 0.48, "isotope": "79Br", "quadrupole_coupling_size_MHz": 26.6, "highest_NQR_line_MHz": 13.8}, "Br2": {"Vzz_1e21_V_per_m2": -2.89, "asymmetry": 0.15, "isotope": "79Br", "quadrupole_coupling_size_MHz": 21.5, "highest_NQR_line_MHz": 10.8}, "Br3": {"Vzz_1e21_V_per_m2": 2.71, "asymmetry": 0.99, "isotope": "79Br", "quadrupole_coupling_size_MHz": 20.2, "highest_NQR_line_MHz": 11.6}}}, "structure": {"cell": {"a": 9.295, "b": 4.439, "c": 12.544, "beta": 96.89}, "sites": [["Ac", "2e", 0.0936, 0.25, 0.3912], ["Ac", "2e", 0.1412, 0.25, 0.8525], ["Ac", "2e", 0.6612, 0.25, 0.3681], ["Os", "2e", 0.1262, 0.25, 0.6321], ["Br", "2e", 0.1039, 0.25, 0.1184], ["Br", "2e", 0.6165, 0.25, 0.6262], ["Br", "2e", 0.6176, 0.25, 0.1097]], "relaxed_in": "r²SCAN+rVV10", "starting_structure": "a calculated one from the Alexandria database"}, "ground_state": {"method": "r²SCAN+rVV10", "program": "dft", "energy_above_hull_meV_per_atom": 7, "magnetic_order": "none"}, "notes_on_the_results": {"notes": ["By Löwdin's projections in the DFT code, Os's d orbitals hold 7.20 electrons, and dxy + dx²−y² − (dxz + dyz)/2 − dz² is +0.07, with z along the axis of Vzz. These counts move charge from anions to cations, so they compare only between sites with like neighbours, and to about 0.03 electron. A positive imbalance makes Vzz more positive, but uneven p orbitals, which aren't counted, often outweigh it.", "At Ac1, Ac2, Ac3, Br1, Br2 and Br3, a coarser mesh of k-points may change the gradient by up to a quarter, or by 0.04 × 10²¹ V/m² where it is small.", "We haven't compared a gradient at Ac1, Ac2, Ac3 and Os with measurement, so the known error doesn't cover it.", "Where the asymmetry is near 1, Vzz's sign and axis say little.", "The remaining notes are on the crystal's structure and ground state.", "Another structure of this formula, one built by analogy with a form of Pr₃OsBr₃, in space group I4_132, lies 5 meV per atom below the crystal.", "The ground state's bands, in r²SCAN+rVV10, touch or overlap only slightly, and that functional can close a real gap."]}, "run_times": {"this_property": ["r²SCAN+rVV10 single point with electric field gradients (14 atoms, 378 k-points): 28 s on 16 vCPUs (Intel Xeon).", "r²SCAN+rVV10 single point with electric field gradients on a coarser k-mesh as a check (14 atoms, 168 k-points): 98 s on 4 vCPUs (Intel Xeon).", "r²SCAN+rVV10 single point (14 atoms, 84 k-points): 53 s on 16 vCPUs (Intel Xeon).", "Together these used 28 vCPU-minutes."]}}